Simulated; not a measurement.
{"formula": "Ge", "space_group": "P4_32_12", "property": "surface energy and band edges", "of": {"face": "(1 0 0)", "termination": "Ge, with Ge at 0.25 Å, Ge at 0.50 Å and Ge at 1.51 Å beneath it as cut"}, "method": {"name": "r²SCAN on a slab, with HSE06 for the band edges that are marked so", "program": "dft", "known_error": "In our tests on ten faces, ionisation energies were on average 0.4 eV off in HSE06 and 0.8 in r²SCAN, and up to 1.1 and 1.7 too low (MgO), and seven faces' affinities 0.3 and 0.4 eV off on average, and up to 0.9 and 1.2; the surface energy is untested."}, "notes": ["The band edges are the crystal's own, and leave out the face's states in the gap.", "The cut breaks 9.5 Ge–Ge (2.48 to 2.49 Å) bonds per nm², for the two new faces together.", "The slab is bare and stoichiometric. A learned potential (PET-OMat) chose its cut and starting positions, from which r²SCAN relaxed it, with its middle held. A reconstruction may have been missed.", "The remaining notes are on the crystal's structure and ground state.", "The measured crystal that matches it was made under high pressure, and may be only metastable at normal pressure.", "A real form can lie above another if it is made at high pressure or temperature. DFT can also misrank two forms, as r²SCAN puts rutile above anatase, and hcp Co above bcc."], "caution": "The crystal's structure or ground state is in some doubt; see the notes after the results.", "structure": {"cell": {"a": 5.948, "c": 7.09}, "sites": [["Ge", "4a", 0.0846, 0.0846, 0], ["Ge", "8b", 0.1272, 0.6692, 0.9944]], "relaxed_in": "r²SCAN", "starting_structure": "a measured one from the Crystallography Open Database", "slab": {"atoms": 36, "thickness_A": 17.8, "surface_cell": {"a": 5.95, "b": 7.09, "gamma": 90.0}}}, "values": {"surface_energy_J_per_m2": 1.02, "ionisation_energy_eV": 4.91, "electron_affinity_eV": 4.19, "ionisation_energy_hse06_eV": 4.95, "electron_affinity_hse06_eV": 4.01, "gap_at_face_eV": 0.32, "filled_surface_states_above_valence_top_eV": 0.17, "empty_surface_states_below_conduction_bottom_eV": 0.23, "tensile_surface_stress_averaged_over_directions_N_per_m": -0.7, "outer_atoms_move_out_from_slab_middle_A": {"Ge": 0.49}}, "measured": ["Measured on Ge (diamond structure, Fd-3m): electron affinity 4 eV (298 K).", "Measured on Ge (cubic, Fd-3m): electron affinity 4.13 eV.", "Measured on Ge (phase not stated): ionisation energy 4.8 eV (photothreshold).", "Measured on Ge (Fd-3m): ionisation energy 4.8 eV (photoelectric threshold).", "Measured on Ge (Fd-3m): ionisation energy 4.74 eV (single crystal, cleaved surface after annealing at 450 K, p-type sample, photoelectric threshold).", "Measured on Ge (Fd-3m): surface energy 1.06 J/m² ({111} implied)."], "ground_state": {"method": "r²SCAN", "program": "dft", "energy_above_hull_meV_per_atom": 177, "magnetic_order": "none"}, "notes_on_the_results": {"notes": ["Relaxing forms new Ge–Ge bonds of 2.54 Å in place of severed ones.", "Another cut of this face gives 1.01 J/m².", "The remaining notes are on the crystal's structure and ground state.", "Another structure of this formula, a measured one (COD 9011999) in space group Fd-3m, lies 176 meV per atom below the crystal.", "At its size, the gap in r²SCAN is typically 20 to 40% too narrow, by our tests, and can be under half the real one."]}, "run_times": {"this_property": ["The learned potential PET-OMat, first guess at the structure, which DFT may not use (12 atoms): 8 s on 4 vCPUs (AMD EPYC).", "The learned potential PET-OMat, screening and relaxations of candidate slabs, 3 runs (at most 128 atoms): from 77 s (1 face) to 5.4 min (13 faces) on 16 vCPUs, summing to 8.0 min.", "r²SCAN relaxation in a fixed cell (36 atoms, 12 k-points, cell with vacuum, 7 steps): 4.7 min on 4 vCPUs (Intel Xeon Platinum 8375C).", "r²SCAN relaxation in a fixed cell (60 atoms, 12 k-points, cell with vacuum, 6 steps): 85 s on 16 vCPUs (AMD EPYC).", "r²SCAN single point, 4 runs: from 15 s (12 atoms, 160 k-points) to 3.2 min (60 atoms, 20 k-points, cell with vacuum) on 4 vCPUs, summing to 5.2 min.", "r²SCAN single point with band energies (60 atoms, 20 k-points, bands at 18 k-points, cell with vacuum): 2.4 min on 16 vCPUs (Intel Xeon).", "r²SCAN single point with band energies (12 atoms, 72 k-points, bands at 1 k-point): 8 s on 4 vCPUs (AMD EPYC 9R45).", "HSE06 single point with band energies (12 atoms, 64 k-points, bands at 4 k-points): 68 s on 16 vCPUs (AMD EPYC).", "r²SCAN single point with band energies (12 atoms, 64 k-points, bands at 1 k-point): 11 s on 4 vCPUs (AMD EPYC).", "r²SCAN single point with band energies, 4 runs (cell with vacuum): from 50 s (36 atoms, 20 k-points, bands at 22 k-points) to 2.6 min (72 atoms, 16 k-points, bands at 16 k-points) on 16 vCPUs, summing to 5.3 min.", "r²SCAN single point, 7 runs: from 12 s (12 atoms, 5×5×5 k-mesh) to 42 s (48 atoms, 4 k-points, cell with vacuum) on 4 vCPUs (AMD EPYC), summing to 2.9 min.", "r²SCAN single point, 8 runs (cell with vacuum): from 12 s (24 atoms, 25 k-points) to 79 s (72 atoms, 16 k-points) on 16 vCPUs (AMD EPYC), summing to 4.0 min.", "HSE06 single point, 5 runs (cell with vacuum): from 44 s (24 atoms, 9 k-points) to 1.8 min (36 atoms, 6 k-points) on 16 vCPUs (AMD EPYC), summing to 6.0 min.", "r²SCAN relaxation in a fixed cell, 8 runs (cell with vacuum): from 27 s (24 atoms, 16 k-points, 7 steps) to 97 s (72 atoms, 9 k-points, 9 steps) on 16 vCPUs (AMD EPYC), summing to 6.9 min.", "Together these used 10 vCPU-hours.", "These runs were for 5 cuts of its faces together."]}}